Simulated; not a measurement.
{"formula": "BaPd3Sn2", "space_group": "P6mm", "property": "optical response and colour of a metal", "method": {"name": "r²SCAN", "program": "dft", "known_error": "In our tests on 21 metals, its reflectance near 633 nm missed the measured one by 4 percentage points in the median, but by 19 to 28 in copper, TiN and AuAl₂, and in an earlier test by 38 in VN."}, "notes": ["The spectrum is that of independent particles, without local fields or spin–orbit coupling. The free electrons' damping isn't calculated, but taken as 0.1 eV. The transitions between bands are smeared by 0.1 eV, and their lifetimes, which would smooth peaks and dips, are left out.", "A reflectance is a flat surface's at normal incidence, and the colour is that of its mirror reflection in daylight. They and ε are means over polarisations. The film is free-standing and has that mean ε, and the sunlight is AM1.5G. The sphere is far smaller than the wavelength, and a value for a range is a mean over photon energy. The dip is the lowest clear local minimum from 390 to 750 nm, and its place is only rough.", "The lowest plasmon is taken as the first energy at which ε₁ rises through zero with an ε₂ under 2, or under 5 if that zero is sharp. The strongest peak of energy loss can lie far higher. Over 8 eV ε₁ often grazes zero, so the plasmon can be many eV wide, and another zero could have counted. Its energy hasn't been tested against measurement."], "structure": {"cell": {"a": 6.104, "c": 4.199}, "sites": [["Ba", "1a", 0, 0, 0], ["Pd", "3c", 0.5, 0, 0.3061], ["Sn", "2b", "1/3", "2/3", 0.7945]], "relaxed_in": "r²SCAN", "starting_structure": "a calculated one, made by putting other elements into a structure from the Materials Project or the Crystallography Open Database and relaxing it with the learned potential PET-OMat"}, "values": {"unscreened_plasma_energy_of_free_electrons_eV": 3.77, "least_unscreened_plasma_energy_over_polarisations_eV": 3.02, "polarisation_of_plasmon_and_onset": "along c", "lowest_plasmon_eV": 10.78, "interband_onset_eV": null, "reflectance_percent": {"450 nm": 46, "550 nm": 46, "633 nm": 51, "650 nm": 51}, "permittivity_at_633_nm": {"ε1": -2.9, "ε2": 15}, "dip_in_reflectance": {"wavelength_nm": 720, "reflectance_percent": 45}, "interband_ε2": {"0.5 eV": 39, "0.75 eV": 56, "1 eV": 28, "1.25 eV": 21, "1.5 eV": 14, "2 eV": 13, "3 eV": 7.6, "5 eV": 7.6}, "plasmonic_quality_−ε1/ε2_at_633_nm": 0.2, "colour_CIELAB": {"L*": 74, "a*": 0, "b*": 1, "C*": 1}, "sunlight_absorbed_by_an_opaque_piece_percent": 46, "daylight_through_a_10_nm_film_percent": 35, "width_of_hyperbolic_range_eV": 0.0, "absorption_of_a_small_sphere_in_water_um2_per_um3": {"400 to 700 nm": 22, "700 to 1350 nm": 8.3}, "mean_interband_ε2_from_800_to_2500_nm": 32}, "ground_state": {"method": "r²SCAN", "program": "dft", "energy_above_hull_meV_per_atom": 42, "magnetic_order": "none"}, "notes_on_the_results": {"notes": ["The free electrons' plasma energy is 3.77 eV (3.0 across c and 4.9 along c). The plasmon is given for light polarised along c, where the crystal conducts best. That polarisation's ε₁ first rises through zero at 0.59 eV, but with an ε₂ of 47 that is too damped to count as a plasmon. The lowest zero that is sharp, or has little loss, is the plasmon at 10.78 eV.", "Up to 8 eV, the mean ε₂ of the transitions between bands has a local peak of 58 at 0.7 eV. For light polarised along c, the ε₂ of the transitions between bands is already over 1 at 0.3 eV, the lowest energy that is looked at, so no onset is given. A clear window, in which it stays under 1 just above the plasmon, is looked for only where the plasmon lies under 5 eV.", "At 633 nm, by axis, ε is 1.2 + 12i across c and −11 + 21i along c. Depending on the polarisation, it reflects 43% across c and 66% along c, a contrast of 23 points.", "Between 0.5 and 5 eV, a small sphere of it in water absorbs with its most prominent peak at 1.60 eV, where its cross-section for each volume is 13 μm² per μm³ and ε is 0.01 + 10i for the polarisation that absorbs most. By 5 eV that cross-section has risen further, to 55. The sphere's plasmon needs ε₁ near −3.5 and a small ε₂.", "From 1.60 eV to 2.88 eV, ε₁ is negative for one polarisation and positive for another, and that is the widest of several such stretches. But to count as hyperbolic it has to be larger in size than ε₂ in both, and no such range is 0.05 eV wide. Within that stretch it comes nearest at 2.32 eV, where ε is 3.6 + 11i across c and −7.0 + 14i along c."]}, "run_times": {"this_property": ["r²SCAN single point with independent-particle optics (6 atoms, 539 k-points, 107 bands, k·p interpolation between the k-points): 66 s on 4 vCPUs (AMD EPYC)."]}}